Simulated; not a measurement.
{"formula": "Sc3Pt3Al2", "space_group": "P6_3/mcm", "property": "optical response and colour of a metal", "method": {"name": "r²SCAN", "program": "dft", "known_error": "In our tests on 21 metals, its reflectance near 633 nm missed the measured one by 4 percentage points in the median, but by 19 to 28 in copper, TiN and AuAl₂, and in an earlier test by 38 in VN."}, "notes": ["The spectrum is that of independent particles, without local fields or spin–orbit coupling. The free electrons' damping isn't calculated, but taken as 0.1 eV. The transitions between bands are smeared by 0.1 eV, and their lifetimes, which would smooth peaks and dips, are left out.", "A reflectance is a flat surface's at normal incidence, and the colour is that of its mirror reflection in daylight. They and ε are means over polarisations. The film is free-standing and has that mean ε, and the sunlight is AM1.5G. The sphere is far smaller than the wavelength, and a value for a range is a mean over photon energy.", "The lowest plasmon is taken as the first energy at which ε₁ rises through zero with an ε₂ under 2, or under 5 if that zero is sharp. The strongest peak of energy loss can lie far higher. Over 8 eV ε₁ often grazes zero, so the plasmon can be many eV wide, and another zero could have counted. Its energy hasn't been tested against measurement."], "structure": {"cell": {"a": 7.852, "c": 5.342}, "sites": [["Sc", "6g", 0.2674, 0, 0.25], ["Pt", "6g", 0.6074, 0, 0.25], ["Al", "4d", "1/3", "2/3", 0]], "relaxed_in": "r²SCAN", "starting_structure": "a calculated one from the Alexandria database"}, "values": {"unscreened_plasma_energy_of_free_electrons_eV": 3.58, "polarisation_of_plasmon_and_onset": "none, as they are those of the mean ε", "lowest_plasmon_eV": 14.49, "interband_onset_eV": null, "reflectance_percent": {"450 nm": 45, "550 nm": 49, "633 nm": 53, "650 nm": 54}, "permittivity_at_633_nm": {"ε1": -2.5, "ε2": 16}, "interband_ε2": {"0.5 eV": 72, "0.75 eV": 45, "1 eV": 31, "1.25 eV": 22, "1.5 eV": 20, "2 eV": 15, "3 eV": 12, "5 eV": 12}, "plasmonic_quality_−ε1/ε2_at_633_nm": 0.16, "colour_CIELAB": {"L*": 76, "a*": 2, "b*": 4, "C*": 5}, "sunlight_absorbed_by_an_opaque_piece_percent": 42, "daylight_through_a_10_nm_film_percent": 31, "width_of_hyperbolic_range_eV": 0.0, "absorption_of_a_small_sphere_in_water_um2_per_um3": {"400 to 700 nm": 18, "700 to 1350 nm": 6.2}, "mean_interband_ε2_from_800_to_2500_nm": 34}, "ground_state": {"method": "r²SCAN", "program": "dft", "energy_above_hull_meV_per_atom": 83, "magnetic_order": "none"}, "notes_on_the_results": {"notes": ["The mean ε₁ first rises through zero at 2.44 eV, but with an ε₂ of 13 that is too damped to count as a plasmon. The lowest zero that is sharp, or has little loss, is the plasmon at 14.49 eV.", "Up to 8 eV, the mean ε₂ of the transitions between bands has a local peak of 12 at 5.0 eV. It is already over 1 at 0.3 eV, the lowest energy that is looked at, so no onset is given. A clear window, in which it stays under 1 just above the plasmon, is looked for only where the plasmon lies under 5 eV.", "At 633 nm, depending on the polarisation, it reflects 54% across c and 52% along c, a contrast of 2 points.", "The absorption of a small sphere of it in water has no strong, clear peak between 0.5 and 5 eV, but rises to 43 μm² per μm³ by 5 eV. The sphere's plasmon needs ε₁ near −3.5 and a small ε₂.", "From 2.21 eV to 2.61 eV, ε₁ is negative for one polarisation and positive for another, and that is the widest of several such stretches. But to count as hyperbolic it has to be larger in size than ε₂ in both, and no such range is 0.05 eV wide. Within that stretch it comes nearest at 2.35 eV, where ε is −2.1 + 14i across c and 1.9 + 12i along c."]}, "run_times": {"this_property": ["r²SCAN single point with independent-particle optics (16 atoms, 288 k-points, 240 bands, k·p interpolation between the k-points): 5.9 min on 4 vCPUs (Intel Xeon)."]}}